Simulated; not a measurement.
{"formula": "MgTaNbO6", "space_group": "P-31c", "property": "electric field gradients and quadrupole couplings", "method": {"name": "r²SCAN", "program": "dft", "known_error": "In our tests on 74 crystals, 83 quadrupole couplings of various elements lay typically 10% from the measured ones, and within 25% four times in five, though small ones can be far off."}, "notes": ["The gradients are for atoms at rest. Vzz is the tensor's principal value of largest size. A coupling is the size of eQVzz/h, for the isotope's tabulated quadrupole moment Q (Stone, IAEA, INDC(NDS)-0833, 2021).", "Spin–orbit coupling is left out, which can move the gradients at and beside Ta. In our tests it moved some heavy elements' by next to nothing, and Bi's in Bi₂Se₃ by over half.", "The remaining notes are on the crystal's structure and ground state.", "In a wide-gap oxide of Ti, V, Nb, Ta, Mo or W, the gap in r²SCAN is typically 0 to 15% below the measured edge of absorption, by our tests."], "caution": "The crystal's structure or ground state is in some doubt; see the notes after the results.", "structure": {"cell": {"a": 5.186, "c": 8.999}, "sites": [["Mg", "2b", 0, 0, 0], ["Ta", "2c", "1/3", "2/3", 0.25], ["Nb", "2d", "2/3", "1/3", 0.25], ["O", "12i", 0.0005, 0.3507, 0.1332]], "relaxed_in": "r²SCAN", "starting_structure": "a calculated one from the Alexandria database"}, "values": {"sites": {"Mg": {"Vzz_1e21_V_per_m2": 0.26, "asymmetry": 0.0, "isotope": "25Mg", "quadrupole_coupling_size_MHz": 1.23, "highest_NQR_line_MHz": 0.369}, "Ta": {"Vzz_1e21_V_per_m2": 14.4, "asymmetry": 0.0, "isotope": "181Ta", "quadrupole_coupling_size_MHz": 1105, "highest_NQR_line_MHz": 237}, "Nb": {"Vzz_1e21_V_per_m2": 5.34, "asymmetry": 0.0, "Vzz_axis": "along c", "isotope": "93Nb", "quadrupole_coupling_size_MHz": 41.3, "highest_NQR_line_MHz": 6.89}, "O": {"Vzz_1e21_V_per_m2": 2.0, "asymmetry": 0.44, "isotope": "17O", "quadrupole_coupling_size_MHz": 1.24, "highest_NQR_line_MHz": 0.359}}}, "ground_state": {"method": "r²SCAN", "program": "dft", "energy_above_hull_meV_per_atom": 99, "magnetic_order": "none"}, "notes_on_the_results": {"notes": ["By Löwdin's projections, Nb's d orbitals hold 3.03 electrons, and dxy + dx²−y² − (dxz + dyz)/2 − dz² is +0.06, with z along the axis of Vzz. These counts move charge from anions to cations, so they compare only between sites with like neighbours, and to about 0.03 electron. A positive imbalance makes Vzz more positive, but uneven p orbitals, which aren't counted, often outweigh it.", "The remaining notes are on the crystal's structure and ground state.", "Another structure of this formula, one built by analogy with a form of MnTaNbO₆, in space group P2_12_12, lies 99 meV per atom below the crystal."]}, "run_times": {"this_property": ["r²SCAN single point with electric field gradients (18 atoms, 245 k-points): 12 s on 4 vCPUs (AMD EPYC).", "r²SCAN single point (18 atoms, 245 k-points): 15 s on 4 vCPUs (AMD EPYC).", "Together these used 1.8 vCPU-minutes."]}}